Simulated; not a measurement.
{"formula": "Cd4ZnS5", "space_group": "R3m", "property": "spin–orbit splittings at the band edges", "method": {"name": "r²SCAN with spin–orbit coupling", "program": "dft", "known_error": "In our tests on 11 semiconductors with no atom heavier than tellurium, r²SCAN's split-off energies were typically 5% under the measured ones (in Carrier and Wei, arXiv:cond-mat/0403409), while its gaps are usually too narrow, and its spin splittings have had only one test against measurement (Sakano et al., arXiv:1205.3005)."}, "notes": ["The bands, and so the gap, were made self-consistent with spin–orbit coupling, with no atom moved.", "The remaining notes are on the crystal's structure and ground state.", "The gap in r²SCAN is typically 20 to 30% too narrow, by our tests."], "values": {"r²SCAN_gap_without_the_coupling_eV": 1.62, "r²SCAN_gap_with_the_coupling_eV": 1.6, "valence_top_at": "Γ", "conduction_bottom_at": "Γ", "valence_spin_splitting_meV": 1, "valence_spin_splitting_coefficient_α_eV_Å": "under 0.05", "conduction_spin_splitting_meV": 0, "conduction_spin_splitting_coefficient_α_eV_Å": "under 0.05"}, "structure": {"cell": {"a": 4.078, "c": 50.372}, "sites": [["Cd", "3a", 0, 0, 0], ["Cd", "3a", 0, 0, 0.1963], ["Cd", "3a", 0, 0, 0.4019], ["Cd", "3a", 0, 0, 0.5981], ["Zn", "3a", 0, 0, 0.7988], ["S", "3a", 0, 0, 0.0503], ["S", "3a", 0, 0, 0.2465], ["S", "3a", 0, 0, 0.4524], ["S", "3a", 0, 0, 0.6484], ["S", "3a", 0, 0, 0.8449]], "relaxed_in": "r²SCAN", "starting_structure": "a calculated one from the Alexandria database"}, "ground_state": {"method": "r²SCAN", "program": "dft", "energy_above_hull_meV_per_atom": 24, "magnetic_order": "none"}, "notes_on_the_results": {"notes": ["Without the coupling, neither edge is a threefold level that lies clear of the other bands, so no split-off energy is given.", "Spins at the valence edge: the band's two branches lie within 1 meV of each other. Near Γ they have no splitting that is linear in k, or one with a coefficient under 0.05 eV Å.", "Spins at the conduction edge: the band's two branches lie within 1 meV of each other. Near Γ they have no splitting that is linear in k, or one with a coefficient under 0.05 eV Å."]}, "run_times": {"this_property": ["r²SCAN+SOC single point with band energies (10 atoms, 49 k-points, with a search for the band edges): 1.8 min on 16 vCPUs (Intel Xeon)."]}}